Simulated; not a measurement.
{"material": "amorphous SiO₂/largely crystalline HfO₂ with an oxide layer of 75% Ge and 25% Ta", "family": "dipole layers between amorphous silica and largely crystalline hafnia", "design": {"dopant": "Ta", "codopant": "Ge", "share": 75}, "added_cations_1e14_per_cm2": {"Ge": 5.44, "Ta": 1.81}, "method": "Learned potentials made this structure. NEP89 quenched the two films, and PET-MAD relaxed them, and then, with every mass set to 25 u, melted the middle of the stack at 5000 K, held it at 3200 K for 4.5 ps, cooled it to 1400 K in 9 ps and then to 100 K, and relaxed it. r²SCAN at 500 eV (PAW, Γ point, dipole correction) then relaxed it for up to 12 steps, towards 0.12 eV/Å. Atoms tagged 0 stayed where the potentials put them, and those tagged 2 moved as one body. The undoped stacks' and crystalline oxides' values were calculated beforehand in the DFT code, with the same PAW files. A threshold shift is the vacuum step of a blank, which is the same stack with a layer of HfO₂, less this stack's.", "check_against_measurements": "This method missed its check: for six elements, differences between mean shifts were 0.32 V off, where 0.25 was allowed and predicting no change gives 0.44. That supports a large change's direction, and not its size. The other quantities are unchecked. No measured shift was compared for Ge.", "limits": "There is no silicon channel, gate metal or fixed charge, and the layer was put at the interface by hand. The potentials have no explicit long-range electrostatics. PET-MAD's energies favour large dipoles more than r²SCAN's do, so it probably exaggerates differences between layers. The slab's free faces can set its gap. The melt's height is fixed by an assumed volume for each oxide, which the added thickness mostly repeats.", "note": "This is one small glass. Its step scatters from glass to glass by 0.6 to 1.2 V, depending on the layer, so only the mean of many is a prediction. A state's shares are as the DFT code divides it among the atoms, and another division would give other shares.", "zero_of_the_shifts": "The blank only adds HfO₂ to HfO₂, which should shift nothing, yet its vacuum step lies 0.26 ± 0.05 V from that of the stack with no layer, for an unknown cause. So the zero of these shifts is unsure by about that much, and those from the blank were mostly more negative than the measured ones. This layer's mean shift is negative from the blank and positive from the stack with no layer, so the calculation doesn't show which way it moves a threshold.", "threshold_shift_of_all_cells_V": {"mean": -0.209, "standard_error": 0.072, "cells": 126, "mean_from_the_stack_with_no_layer": 0.06}, "r2SCAN": {"vacuum_step_hafnia_less_silica_eV": -1.574, "slab_gap_eV": 3.337, "highest_filled_state_shares": {"O": 0.95, "Si": 0.0, "Hf": 0.03, "Ge": 0.02, "Ta": 0.0}, "lowest_empty_state_shares": {"O": 0.32, "Si": 0.0, "Hf": 0.05, "Ge": 0.02, "Ta": 0.61}, "threshold_shift_V": 0.548, "largest_force_left_eV_per_angstrom": 0.096, "dopants": {"Ge": {"effective_coordination_number": 3.95, "oxygen_bond_angstrom": 1.752, "share_of_its_oxygens_on_Si": 0.26, "share_of_its_oxygens_on_Hf": 0.74}, "Ta": {"effective_coordination_number": 4.86, "oxygen_bond_angstrom": 1.969, "share_of_its_oxygens_on_Si": 0.0, "share_of_its_oxygens_on_Hf": 0.9}}, "Si_O_Si_bridges": 43, "oxygens_on_one_Si": 10, "O_O_bonds": 0}, "structure_from_the_learned_potentials": {"cell_angstrom": [10.5, 10.5, 29.0], "elements": "O Si O Si O O O O O O Si O Si O O O O Si O Si O O O Si O O Si O O O O Si Si Si O O Si O Si O O O O O O O Si Si Si O Si O Si Si O Si O O O O Si O Si Si O O O O O O Si O O Hf O O O O O O O Hf O O Hf O O Hf Hf Hf Hf O O O O O Hf O O O O O Hf O Hf Hf Hf O Hf O Hf Hf O O O Hf O Hf Hf O O O O Hf O O O O O O Hf O O Hf O O Hf O O Hf Hf O O O Ge Ta Ge Ge O O O Ge O O O Ge O O O O O O O O Ta O O O Ge", "tags": "1000110001011011010110111001100111110001110011100010011110000100000001001121121222111222111222112121122121211221121121122122122221122211211222111111111111111111111111111", "positions_angstrom": [[0.761, 3.487, 10.103], [8.499, 0.38, 6.44], [6.005, 5.307, 8.033], [9.253, 5.872, 6.975], [6.037, 7.154, 11.165], [6.935, 3.665, 9.923], [2.183, 1.842, 8.221], [8.112, 10.235, 7.883], [0.698, 2.908, 6.301], [6.195, 9.087, 9.419], [9.8, 2.844, 7.148], [8.334, 7.915, 10.463], [0.988, 2.041, 9.354], [5.594, 0.103, 7.414], [10.228, 4.544, 12.426], [6.618, 1.845, 11.978], [1.512, 9.627, 7.89], [6.855, 8.447, 10.749], [10.091, 1.973, 8.484], [9.363, 6.879, 9.817], [4.443, 4.04, 9.928], [7.318, 10.379, 5.428], [6.971, 1.118, 9.595], [3.916, 4.549, 11.387], [5.386, 0.177, 13.597], [7.854, 5.862, 6.143], [1.434, 7.113, 6.126], [0.207, 9.712, 12.176], [2.934, 8.322, 9.87], [1.994, 0.681, 5.86], [9.397, 4.352, 7.514], [0.347, 8.097, 11.945], [1.247, 0.474, 12.065], [9.933, 3.989, 10.91], [9.316, 5.309, 10.195], [3.564, 6.111, 11.194], [5.011, 2.874, 6.225], [5.503, 6.865, 5.925], [4.252, 7.87, 5.933], [5.017, 4.502, 12.637], [4.262, 8.334, 12.429], [1.215, 0.924, 10.497], [9.069, 6.907, 8.239], [4.816, 9.271, 5.217], [0.226, 7.556, 10.397], [1.869, 7.736, 12.297], [7.403, 2.289, 10.622], [2.5, 8.381, 8.281], [2.096, 2.129, 6.616], [8.59, 2.023, 6.418], [3.175, 7.66, 11.358], [5.71, 4.23, 5.644], [5.738, 3.947, 8.909], [9.313, 5.699, 13.176], [7.913, 7.639, 19.137], [6.774, 0.413, 12.789], [9.909, 7.214, 12.936], [1.685, 7.072, 7.746], [0.053, 6.23, 6.007], [9.991, 10.393, 6.134], [1.025, 9.971, 6.36], [0.78, 6.242, 16.114], [6.66, 10.376, 8.596], [6.28, 5.552, 6.432], [3.852, 8.416, 7.4], [5.303, 1.534, 5.343], [3.381, 3.003, 6.191], [5.571, 2.79, 7.77], [1.128, 8.597, 5.531], [8.944, 2.68, 10.98], [5.718, 0.02, 5.791], [2.946, 6.941, 5.44], [3.076, 10.43, 17.82], [5.199, 3.488, 14.629], [6.39, 9.196, 21.963], [5.363, 8.213, 16.841], [2.747, 7.953, 17.678], [6.387, 3.949, 21.964], [1.27, 3.832, 17.146], [8.14, 3.623, 23.775], [8.139, 8.874, 23.776], [4.637, 5.063, 22.258], [3.405, 9.467, 15.149], [4.072, 3.984, 16.304], [9.661, 1.355, 19.681], [9.888, 9.197, 21.96], [1.146, 1.18, 23.723], [8.138, 10.312, 22.25], [6.604, 6.911, 16.01], [3.186, 1.156, 19.54], [10.013, 4.252, 16.15], [9.891, 1.222, 21.769], [4.64, 1.18, 23.722], [2.886, 3.95, 21.965], [8.197, 10.358, 20.166], [1.7, 8.123, 19.932], [4.64, 10.31, 22.251], [3.52, 6.327, 14.973], [1.136, 3.62, 23.783], [9.951, 10.478, 18.257], [6.156, 5.257, 14.929], [6.389, 6.473, 21.773], [2.888, 7.726, 23.354], [2.902, 3.17, 19.199], [2.888, 2.474, 23.35], [6.056, 6.335, 12.964], [9.889, 2.476, 23.351], [8.015, 2.263, 19.18], [9.548, 6.245, 19.456], [1.134, 8.874, 23.777], [1.138, 5.061, 22.257], [6.481, 1.07, 19.614], [6.476, 2.268, 15.383], [2.891, 1.227, 21.762], [0.246, 2.949, 19.557], [6.332, 6.554, 19.664], [4.634, 3.621, 23.778], [4.64, 4.148, 18.297], [1.211, 9.358, 18.333], [9.892, 3.946, 21.964], [8.131, 1.184, 23.72], [4.593, 5.218, 20.089], [1.145, 6.433, 23.727], [1.137, 10.313, 22.249], [4.633, 7.751, 19.709], [2.893, 6.476, 21.77], [2.887, 9.201, 21.968], [9.888, 6.472, 21.773], [8.14, 6.432, 23.728], [0.67, 9.097, 16.288], [8.197, 9.427, 17.999], [6.387, 1.223, 21.764], [4.64, 8.87, 23.776], [6.389, 7.724, 23.355], [8.108, 10.423, 16.303], [9.2, 2.526, 15.803], [9.889, 7.729, 23.352], [4.65, 0.105, 20.221], [6.448, 10.178, 18.283], [6.386, 2.475, 23.348], [8.14, 5.062, 22.255], [4.639, 6.43, 23.732], [0.917, 1.785, 13.006], [1.138, 5.45, 19.897], [2.111, 3.011, 13.423], [3.016, 6.894, 19.551], [10.273, 7.646, 16.447], [7.986, 1.34, 15.37], [8.486, 7.707, 16.42], [9.223, 5.406, 14.757], [3.014, 5.536, 18.022], [1.393, 3.99, 18.876], [1.516, 4.146, 14.678], [3.596, 2.436, 14.1], [7.029, 9.652, 11.823], [3.941, 9.719, 13.5], [7.818, 5.624, 12.604], [7.954, 5.292, 20.184], [2.743, 0.028, 12.511], [2.624, 3.745, 11.912], [5.089, 2.283, 18.779], [9.447, 5.123, 17.849], [6.063, 5.602, 17.871], [10.309, 7.766, 18.278], [2.526, 5.3, 15.992], [6.447, 7.738, 14.272], [1.355, 0.289, 19.924], [8.048, 0.676, 13.743], [3.842, 9.053, 16.799]]}, "structure_after_r2SCAN": {"cell_angstrom": [10.5, 10.5, 29.0], "elements": "O Si O Si O O O O O O Si O Si O O O O Si O Si O O O Si O O Si O O O O Si Si Si O O Si O Si O O O O O O O Si Si Si O Si O Si Si O Si O O O O Si O Si Si O O O O O O Si O O Hf O O O O O O O Hf O O Hf O O Hf Hf Hf Hf O O O O O Hf O O O O O Hf O Hf Hf Hf O Hf O Hf Hf O O O Hf O Hf Hf O O O O Hf O O O O O O Hf O O Hf O O Hf O O Hf Hf O O O Ge Ta Ge Ge O O O Ge O O O Ge O O O O O O O O Ta O O O Ge", "tags": "1000110001011011010110111001100111110001110011100010011110000100000001001121121222111222111222112121122121211221121121122122122221122211211222111111111111111111111111111", "positions_angstrom": [[0.712, 3.415, 10.167], [8.499, 0.38, 6.44], [6.005, 5.307, 8.033], [9.253, 5.872, 6.975], [5.932, 7.067, 11.032], [6.878, 3.648, 9.974], [2.183, 1.842, 8.221], [8.112, 10.235, 7.883], [0.698, 2.908, 6.301], [6.215, 9.02, 9.315], [9.8, 2.844, 7.148], [8.305, 7.818, 10.478], [0.984, 2.005, 9.357], [5.594, 0.103, 7.414], [10.047, 4.506, 12.469], [6.566, 1.805, 12.012], [1.512, 9.627, 7.89], [6.802, 8.332, 10.652], [10.091, 1.973, 8.484], [9.339, 6.809, 9.811], [4.365, 4.03, 9.78], [7.318, 10.379, 5.428], [6.923, 1.093, 9.628], [3.896, 4.415, 11.274], [5.451, 0.072, 13.561], [7.854, 5.862, 6.143], [1.434, 7.113, 6.126], [0.218, 9.61, 12.119], [2.916, 8.253, 9.876], [1.994, 0.681, 5.86], [9.397, 4.352, 7.514], [0.321, 7.994, 11.921], [1.282, 0.334, 11.997], [9.87, 3.931, 10.936], [9.296, 5.235, 10.166], [3.528, 5.991, 11.257], [5.011, 2.874, 6.225], [5.503, 6.865, 5.925], [4.252, 7.87, 5.933], [5.063, 4.295, 12.42], [4.261, 8.183, 12.404], [1.233, 0.838, 10.448], [9.069, 6.907, 8.239], [4.816, 9.271, 5.217], [0.214, 7.463, 10.378], [1.838, 7.619, 12.292], [7.348, 2.266, 10.647], [2.5, 8.381, 8.281], [2.096, 2.129, 6.616], [8.59, 2.023, 6.418], [3.138, 7.552, 11.341], [5.71, 4.23, 5.644], [5.738, 3.947, 8.909], [9.074, 5.707, 13.081], [8.237, 7.452, 18.779], [6.797, 0.3, 12.696], [9.827, 7.162, 12.895], [1.685, 7.072, 7.746], [0.053, 6.23, 6.007], [9.991, 10.393, 6.134], [1.025, 9.971, 6.36], [0.985, 6.144, 15.591], [6.66, 10.376, 8.596], [6.28, 5.552, 6.432], [3.852, 8.416, 7.4], [5.303, 1.534, 5.343], [3.381, 3.003, 6.191], [5.571, 2.79, 7.77], [1.128, 8.597, 5.531], [8.891, 2.617, 10.994], [5.718, 0.02, 5.791], [2.946, 6.941, 5.44], [3.454, 10.211, 17.57], [5.39, 3.255, 14.282], [6.683, 8.994, 21.602], [5.814, 7.871, 16.72], [3.128, 7.739, 17.392], [6.68, 3.747, 21.603], [1.498, 3.799, 16.781], [8.433, 3.421, 23.414], [8.433, 8.672, 23.415], [4.931, 4.861, 21.897], [3.72, 9.154, 15.069], [4.24, 3.82, 15.944], [9.954, 1.124, 19.324], [10.182, 8.995, 21.598], [1.439, 0.979, 23.362], [8.431, 10.11, 21.888], [7.055, 6.558, 15.703], [3.478, 0.989, 19.222], [10.246, 4.238, 15.745], [10.185, 1.02, 21.407], [4.933, 0.979, 23.361], [3.179, 3.748, 21.604], [8.428, 10.159, 19.801], [1.979, 7.91, 19.609], [4.933, 10.109, 21.889], [3.781, 6.019, 14.41], [1.43, 3.419, 23.422], [10.24, 10.157, 18.003], [6.238, 5.043, 14.665], [6.682, 6.271, 21.412], [3.181, 7.525, 22.993], [3.166, 2.983, 18.779], [3.181, 2.272, 22.989], [5.754, 6.305, 12.884], [10.182, 2.274, 22.99], [8.326, 2.049, 18.812], [9.853, 6.088, 19.104], [1.428, 8.672, 23.416], [1.432, 4.86, 21.896], [6.758, 0.912, 19.255], [6.714, 2.159, 15.161], [3.184, 1.025, 21.401], [0.532, 2.714, 19.142], [6.641, 6.359, 19.286], [4.928, 3.419, 23.417], [4.91, 3.967, 17.914], [1.55, 9.152, 18.003], [10.185, 3.744, 21.602], [8.425, 0.982, 23.359], [4.896, 5.01, 19.715], [1.438, 6.232, 23.365], [1.431, 10.111, 21.888], [4.929, 7.543, 19.443], [3.186, 6.275, 21.409], [3.18, 8.999, 21.607], [10.182, 6.271, 21.412], [8.434, 6.231, 23.367], [1.032, 8.994, 15.957], [8.406, 9.277, 17.626], [6.68, 1.022, 21.403], [4.933, 8.669, 23.415], [6.683, 7.523, 22.994], [8.516, 10.48, 16.085], [9.468, 2.526, 15.304], [10.182, 7.527, 22.991], [4.95, -0.068, 19.879], [6.648, 10.05, 17.878], [6.68, 2.274, 22.987], [8.434, 4.861, 21.894], [4.932, 6.228, 23.371], [0.97, 1.624, 12.961], [1.438, 5.237, 19.564], [2.241, 2.786, 13.279], [3.314, 6.693, 19.228], [10.577, 7.582, 16.07], [8.252, 1.3, 15.068], [8.8, 7.727, 16.1], [8.962, 5.482, 14.709], [3.3, 5.376, 17.667], [1.654, 3.806, 18.505], [1.671, 4.036, 14.401], [3.722, 2.193, 13.916], [6.925, 9.566, 11.697], [4.014, 9.613, 13.435], [7.625, 5.641, 12.451], [8.255, 5.121, 19.826], [2.787, -0.135, 12.428], [2.66, 3.516, 11.748], [5.364, 2.131, 18.463], [9.708, 4.97, 17.494], [6.414, 5.333, 17.526], [10.727, 7.487, 17.876], [2.787, 5.186, 15.637], [6.524, 7.57, 14.154], [1.663, 0.089, 19.584], [8.171, 0.496, 13.504], [4.349, 8.831, 16.677]]}, "run_times": ["melt and quench of 2 cells with the learned potential PET-MAD, 64 runs (169 atoms): 2,138 to 6,758 s each on 4 vCPUs (AMD EPYC, Intel Xeon).", "r²SCAN relaxation, 127 runs (169 atoms): 109 to 902 s each on 16 vCPUs (AMD EPYC, Intel Xeon).", "HSE06 single point, 4 runs (169 atoms): 449 to 876 s each on 16 vCPUs (AMD EPYC, Intel Xeon)."]}